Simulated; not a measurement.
{"subject": "A step of wet etching: the Si–Sb bond of Si(OH)₃–SbH₂, attacked in water by HF₂⁻, with 3 further water molecules", "context": "The cluster is a free molecule that stands for one site of antimony-doped silicon, with no lattice to hold it. The etchant is met in buffered and dilute HF. Clusters and etchants are crossed systematically, so this needn't be a workable etch, and one step's rate isn't a film's etch rate.", "cluster_smiles": "O[Si:1](O)(O)[SbH2:2]", "etchant_smiles": "[F-:3].F", "numbered_atoms": "1 is the centre, 2 leaves it, and 3 or an atom like it attacks. Protons on N, O, S and halogens are free to move, so the names are of the starting forms.", "total_charge": -1, "method": {"search": "A learned potential (OrbMol-v2), with a correction for the solvent that we fitted to DFT, searched at random for the complexes, intermediates and saddles, with protons passing directly or by way of the other molecules. It kept only paths on which the named etchant breaks the named bond, though a water may bind the centre too, and which leave the cluster's other bonds whole. So an attack by another of the molecules, on another bond or on a capping group may be faster. Most of that search ran on a quicker network that we taught to copy the potential, which then refined the lowest. All structures are closed shells, so no path by way of radicals, or of the solid's own electrons and holes, was searched.", "structures_and_vibrations": "B3LYP-D4 in PySCF, in a C-PCM continuum of water with SMD's radii (but at least 2 Å for metals), then converged the lowest candidates, followed each saddle downhill to both its ends by relaxations in short steps, and gave the vibrations, by differences of its forces. Its basis is def2-SVP on H to F, and def2-TZVP on heavier atoms without the main groups' f functions, with diffuse functions on N, chalcogens and halogens. Every structure, vibration and energy here is from DFT or beyond. ", "energies": "Final energies are single points by PySCF, in the def2-TZVPD basis with density fitting, in SMD's continuum of water at 25 °C, with SMD18's radii for Br and I and at least 2 Å for each metal. Elements past Kr have def2's scalar-relativistic core potentials, and there is no other relativity, no spin–orbit coupling and no counterpoise correction. The second continuum is C-PCM, with 1.2 times the van der Waals radii (1.32 Å for H, and at least 2.4 Å for metals) and no surface tensions. The values in a vacuum are on the same structures. There most ions with two or more negative charges don't bind their last electrons, which only the basis holds in. CCSD(T) is a composite estimate of its basis limit in a vacuum, with ωB97M-V's solvation energy added: Hartree–Fock in quadruple zeta, MP2's correlation extrapolated from triple and quadruple zeta (both by PySCF), and Psi4's DLPNO-CCSD(T) less its local MP2 in triple zeta, with its normal cut-offs, but for a tight one on pairs and looser ones on triples. The bases are jun-cc-pV(n+d)Z for H, B to F and Al to Cl, cc-pwCVnZ for the d block, and aug-cc-pwCVnZ less its highest diffuse shell for the heavier p block, with core potentials from Cu on. The d block's outer cores and the heavier p block's d shells are correlated, and other cores are frozen. On 14 small reactions of ours, the local approximation was 0.014 eV (0.6% of their mean size) from canonical CCSD(T) on average, and at most 0.04 eV (3%), and bound every complex a little too weakly.", "charges_and_bond_orders": "Charges, Wiberg's bond orders (both in intrinsic atomic orbitals) and frontier levels are ωB97M-V's in SMD. Atoms are numbered by their lines in that point's own structure, and angles are in degrees.", "free_energies": "A free energy adds to each method's energy the zero-point and thermal terms of a rigid rotor and harmonic oscillator, with Grimme's free-rotor entropy for soft modes, at 1 mol/L. Each state is the lowest arrangement that was found for it, with no symmetry number or entropy of conformers, so values are for one bond. Changes of conformer and of hydrogen bonds, the moves of protons away from an intermediate's centre or within the reactants' and products' complexes, and a metal's uptake of water are all taken to be fast.", "barriers_and_rates": "The barrier is the largest rise in free energy along the path, from the separate reactants, their complex, or any intermediate that is reached before that rise's top. B3LYP-D4, with estimated thermal terms, judges which minima off the path are so reached. But where such a minimum seemed deep enough to raise the barrier, and its way in lay within about 30 kJ/mol of that top, ωB97M-V at 25 °C settles it for all methods. Every method's barrier is along the path that is lowest by ωB97M-V, which needn't be its own lowest. Rates are Eyring's, with no tunnelling or recrossing. The continuum is that of pure water at 25 °C at every temperature, which is a rough stand-in for a hot or concentrated bath, and its own entropy is counted in the energy. Bringing molecules together costs a gas's entropy here, so a barrier from the separate reactants probably grows too fast with temperature, by roughly 15 kJ/mol in 100 K, and these rates give no reliable activation energy."}, "known_errors": "These calculations missed their check against measurements, in every method. On 31 measured rates of molecules in water, ωB97M-V's barriers are 13 kJ/mol (17%) off on average, which is over a hundredfold in rate. It orders 49 of 53 clearly different pairs of molecules' rates rightly, but its differences are about as far off as the measured ones are large. Against 19 etch rates of Si, Ge and their compounds, each taken as one site's barrier, it's 27 kJ/mol (30%) off, and orders only 16 of 21 clear pairs rightly, so it doesn't predict selectivities. Its 22 activation energies are 30 kJ/mol (51%) too low on average. No molecule tested an oxidation, fluoride's attack on Si, or any bond of Si or Ge but Si–O, and nothing tested HfO₂, ZrO₂, a low-k film or any III–V compound but AlN. In our own tests, three new searches in place of the one, with an earlier and less thorough way of following them up, moved 102 barriers by 4 kJ/mol (6%) on average, 13 of them by over 10, and by at most 26. Converging and vibrating the structures again in a triple-zeta basis on every atom moved 21 smaller cases' barriers by 1.2 kJ/mol (1.4%) on average, and by at most 4. The forces leave out the grid's response. Adding it, on a finer grid, moved 34 structures' free energies by 0.3 kJ/mol on average (0.4% of a typical barrier), and by at most 3.", "separate_reactants": {"about": "The zero of every level is the cluster alone at 1 mol/L, and the etchant together with its waters at 1 mol/L, each in the continuum. The etchant's waters are arranged as in a further search, for forms with fewer hydrogen bonds, whose softer vibrations lower the free energy. ", "cluster": {"centre": "Si2", "centre's_charge": 1.55, "centre's_neighbours": [{"atoms": "Si2–Sb5", "group": "SbH₂, which leaves", "length_ang": 2.591, "bond_order": 0.91, "charge": 0.13}, {"atoms": "Si2–O1", "group": "OH", "length_ang": 1.649, "bond_order": 0.73, "charge": -0.92, "hydrogen_bonds_accepted": 0, "angle_from_the_leaving_atom": 112}, {"atoms": "Si2–O3", "group": "OH", "length_ang": 1.649, "bond_order": 0.73, "charge": -0.92, "hydrogen_bonds_accepted": 0, "angle_from_the_leaving_atom": 112}, {"atoms": "Si2–O4", "group": "OH", "length_ang": 1.649, "bond_order": 0.74, "charge": -0.92, "hydrogen_bonds_accepted": 0, "angle_from_the_leaving_atom": 115}], "highest_filled_eV": -8.813, "lowest_empty_eV": 0.687}, "etchant_with_its_waters": {"molecules": "HF₂⁻ + 3 H₂O", "highest_filled_eV": -11.33, "imaginary_modes_counted_as_real_per_cm": ["52i"]}}, "mechanism": "associative: the centre takes a new group, and the bond breaks afterwards", "lowest_path_found": [{"point": "the reactants' complex", "molecules": "SbSiH₅O₃ + HF₂⁻ + 3 H₂O", "free_energy_at_25_C_kJ_per_mol": {"ωB97M-V": 20.7, "PBE0-D3(BJ)": 12.6, "r²SCAN-D4": 9.1, "LC-ωPBE-D3(BJ)": 21.1, "ωB97M-V in C-PCM": 10.3}, "energy_without_thermal_terms_by_ωB97M-V_kJ_per_mol": -52.6, "centre": "Si2", "centre's_charge": 1.55, "centre's_neighbours": [{"atoms": "Si2–Sb5", "group": "SbH₂, which leaves", "length_ang": 2.597, "bond_order": 0.89, "charge": 0.08}, {"atoms": "Si2–O1", "group": "OH", "length_ang": 1.638, "bond_order": 0.77, "charge": -0.94, "hydrogen_bonds_accepted": 0, "angle_from_the_leaving_atom": 114}, {"atoms": "Si2–O3", "group": "OH", "length_ang": 1.656, "bond_order": 0.71, "charge": -0.92, "hydrogen_bonds_accepted": 1, "angle_from_the_leaving_atom": 108}, {"atoms": "Si2–O4", "group": "OH", "length_ang": 1.639, "bond_order": 0.77, "charge": -0.94, "hydrogen_bonds_accepted": 0, "angle_from_the_leaving_atom": 112}]}, {"point": "saddle 1", "what": "Between the two ends of its descents, Si2–F6 forms.", "unstable_mode_per_cm": "142i", "that_mode_mostly_changes": ["Si2–F6"], "free_energy_at_25_C_kJ_per_mol": {"ωB97M-V": 63.0, "PBE0-D3(BJ)": 63.8, "r²SCAN-D4": 55.6, "LC-ωPBE-D3(BJ)": 67.4, "ωB97M-V in C-PCM": 55.2}, "energy_without_thermal_terms_by_ωB97M-V_kJ_per_mol": -23.4, "centre": "Si2", "centre's_charge": 1.54, "centre's_neighbours": [{"atoms": "Si2–Sb5", "group": "SbH₂, which leaves", "length_ang": 2.59, "bond_order": 0.89, "charge": 0.09}, {"atoms": "Si2–O1", "group": "OH", "length_ang": 1.682, "bond_order": 0.67, "charge": -0.89, "hydrogen_bonds_accepted": 1, "angle_from_the_leaving_atom": 116}, {"atoms": "Si2–O3", "group": "OH", "length_ang": 1.676, "bond_order": 0.68, "charge": -0.95, "hydrogen_bonds_accepted": 0, "angle_from_the_leaving_atom": 105}, {"atoms": "Si2–O4", "group": "OH", "length_ang": 1.658, "bond_order": 0.73, "charge": -0.92, "hydrogen_bonds_accepted": 0, "angle_from_the_leaving_atom": 119}, {"atoms": "Si2–F6", "group": "F", "length_ang": 2.296, "bond_order": 0.18, "charge": -0.73, "hydrogen_bonds_accepted": 1, "angle_from_the_leaving_atom": 78}]}, {"point": "intermediate 1", "what": "an adduct", "molecules": "SbSiH₅O₃F⁻ + HF + 3 H₂O", "free_energy_at_25_C_kJ_per_mol": {"ωB97M-V": 41.6, "PBE0-D3(BJ)": 43.3, "r²SCAN-D4": 33.2, "LC-ωPBE-D3(BJ)": 47.8, "ωB97M-V in C-PCM": 33.9}, "energy_without_thermal_terms_by_ωB97M-V_kJ_per_mol": -43.5, "centre": "Si2", "centre's_charge": 1.55, "centre's_neighbours": [{"atoms": "Si2–Sb5", "group": "SbH₂, which leaves", "length_ang": 2.615, "bond_order": 0.86, "charge": 0.05}, {"atoms": "Si2–O1", "group": "OH", "length_ang": 1.703, "bond_order": 0.66, "charge": -0.88, "hydrogen_bonds_accepted": 1, "angle_from_the_leaving_atom": 121}, {"atoms": "Si2–O3", "group": "OH", "length_ang": 1.751, "bond_order": 0.56, "charge": -0.9, "hydrogen_bonds_accepted": 1, "angle_from_the_leaving_atom": 95}, {"atoms": "Si2–O4", "group": "OH", "length_ang": 1.682, "bond_order": 0.7, "charge": -0.92, "hydrogen_bonds_accepted": 0, "angle_from_the_leaving_atom": 121}, {"atoms": "Si2–F7", "group": "F", "length_ang": 1.806, "bond_order": 0.42, "charge": -0.64, "hydrogen_bonds_accepted": 1, "angle_from_the_leaving_atom": 86}]}, {"point": "saddle 2", "what": "Between the two ends of its descents, Si2–Sb5 breaks.", "unstable_mode_per_cm": "82i", "that_mode_mostly_changes": ["Si2–Sb5"], "free_energy_at_25_C_kJ_per_mol": {"ωB97M-V": 34.0, "PBE0-D3(BJ)": 35.2, "r²SCAN-D4": 28.9, "LC-ωPBE-D3(BJ)": 49.3, "ωB97M-V in C-PCM": 23.1}, "energy_without_thermal_terms_by_ωB97M-V_kJ_per_mol": -46.4, "note": "By ωB97M-V, with the thermal terms, it lies under a neighbouring minimum, and so is no barrier from that side.", "centre": "Si2", "centre's_charge": 1.82, "centre's_neighbours": [{"atoms": "Si2–Sb5", "group": "SbH₂, which leaves", "length_ang": 3.137, "bond_order": 0.41, "charge": -0.37}, {"atoms": "Si2–O1", "group": "OH", "length_ang": 1.666, "bond_order": 0.71, "charge": -0.88, "hydrogen_bonds_accepted": 1, "angle_from_the_leaving_atom": 86}, {"atoms": "Si2–O3", "group": "OH", "length_ang": 1.66, "bond_order": 0.72, "charge": -0.88, "hydrogen_bonds_accepted": 1, "angle_from_the_leaving_atom": 86}, {"atoms": "Si2–O4", "group": "OH", "length_ang": 1.653, "bond_order": 0.75, "charge": -0.91, "hydrogen_bonds_accepted": 0, "angle_from_the_leaving_atom": 87}, {"atoms": "Si2–F7", "group": "F", "length_ang": 1.667, "bond_order": 0.52, "charge": -0.6, "hydrogen_bonds_accepted": 1, "angle_from_the_leaving_atom": 179}]}, {"point": "intermediate 2", "what": "an intermediate with the bond broken and a new group on the centre", "molecules": "SiH₃O₃F + SbH₂⁻ + HF + 3 H₂O", "free_energy_at_25_C_kJ_per_mol": {"ωB97M-V": 0.0, "PBE0-D3(BJ)": -1.8, "r²SCAN-D4": -13.0, "LC-ωPBE-D3(BJ)": 13.6, "ωB97M-V in C-PCM": -17.6}, "energy_without_thermal_terms_by_ωB97M-V_kJ_per_mol": -76.8, "centre": "Si2", "centre's_charge": 2.0, "centre's_neighbours": [{"atoms": "Si2–Sb5", "group": "SbH₂, which leaves", "length_ang": 4.643, "bond_order": 0, "charge": -0.55}, {"atoms": "Si2–O1", "group": "OH", "length_ang": 1.62, "bond_order": 0.79, "charge": -0.94, "hydrogen_bonds_accepted": 0, "angle_from_the_leaving_atom": 146}, {"atoms": "Si2–O3", "group": "OH", "length_ang": 1.622, "bond_order": 0.78, "charge": -0.94, "hydrogen_bonds_accepted": 0, "angle_from_the_leaving_atom": 76}, {"atoms": "Si2–O4", "group": "OH", "length_ang": 1.631, "bond_order": 0.74, "charge": -0.9, "hydrogen_bonds_accepted": 1, "angle_from_the_leaving_atom": 40}, {"atoms": "Si2–F6", "group": "F", "length_ang": 1.61, "bond_order": 0.62, "charge": -0.59, "hydrogen_bonds_accepted": 0, "angle_from_the_leaving_atom": 103}]}, {"point": "saddle 3", "what": "Between the two ends of its descents, H19 moves from O9 to Sb5.", "unstable_mode_per_cm": "1297i", "that_mode_mostly_changes": ["O9–H19", "Sb5–H19"], "free_energy_at_25_C_kJ_per_mol": {"ωB97M-V": 16.3, "PBE0-D3(BJ)": 11.6, "r²SCAN-D4": -6.0, "LC-ωPBE-D3(BJ)": 26.4, "ωB97M-V in C-PCM": 4.1}, "energy_without_thermal_terms_by_ωB97M-V_kJ_per_mol": -57.4, "centre": "Si2", "centre's_charge": 2.0, "centre's_neighbours": [{"atoms": "Si2–Sb5", "group": "SbH₂, which leaves", "length_ang": 4.425, "bond_order": 0, "charge": -0.26}, {"atoms": "Si2–O1", "group": "OH", "length_ang": 1.611, "bond_order": 0.81, "charge": -0.95, "hydrogen_bonds_accepted": 0, "angle_from_the_leaving_atom": 108}, {"atoms": "Si2–O3", "group": "OH", "length_ang": 1.615, "bond_order": 0.8, "charge": -0.94, "hydrogen_bonds_accepted": 0, "angle_from_the_leaving_atom": 62}, {"atoms": "Si2–O4", "group": "OH", "length_ang": 1.644, "bond_order": 0.71, "charge": -0.89, "hydrogen_bonds_accepted": 1, "angle_from_the_leaving_atom": 58}, {"atoms": "Si2–F7", "group": "F", "length_ang": 1.611, "bond_order": 0.62, "charge": -0.59, "hydrogen_bonds_accepted": 0, "angle_from_the_leaving_atom": 146}], "other_changing_bonds": [{"atoms": "Sb5–H19", "length_ang": 2.033, "bond_order": 0.55}, {"atoms": "O9–H19", "length_ang": 1.244, "bond_order": 0.4}]}, {"point": "the products' complex", "molecules": "SiH₃O₃F + SbH₃ + F⁻ + 3 H₂O", "free_energy_at_25_C_kJ_per_mol": {"ωB97M-V": -75.9, "PBE0-D3(BJ)": -64.2, "r²SCAN-D4": -82.9, "LC-ωPBE-D3(BJ)": -65.3, "ωB97M-V in C-PCM": -81.9}, "energy_without_thermal_terms_by_ωB97M-V_kJ_per_mol": -146.0, "centre": "Si2", "centre's_charge": 1.98, "centre's_neighbours": [{"atoms": "Si2–Sb5", "group": "SbH₃, which leaves", "length_ang": 4.332, "bond_order": 0, "charge": 0.33}, {"atoms": "Si2–O1", "group": "OH", "length_ang": 1.617, "bond_order": 0.79, "charge": -0.96, "hydrogen_bonds_accepted": 0}, {"atoms": "Si2–O3", "group": "OH", "length_ang": 1.624, "bond_order": 0.78, "charge": -0.95, "hydrogen_bonds_accepted": 0}, {"atoms": "Si2–O4", "group": "OH", "length_ang": 1.624, "bond_order": 0.78, "charge": -0.95, "hydrogen_bonds_accepted": 0}, {"atoms": "Si2–F6", "group": "F", "length_ang": 1.617, "bond_order": 0.6, "charge": -0.6, "hydrogen_bonds_accepted": 0}]}], "barrier": {"at_25_C_kJ_per_mol": {"ωB97M-V": 63.0, "PBE0-D3(BJ)": 63.8, "r²SCAN-D4": 55.6, "LC-ωPBE-D3(BJ)": 67.4, "ωB97M-V in C-PCM": 55.2}, "range_over_the_methods_kJ_per_mol": 12.2, "that_range_as_percent_of_ωB97M-V's_barrier": 19, "by_ωB97M-V_it_runs": "from the separate reactants to saddle 1", "its_parts_by_ωB97M-V_kJ_per_mol": {"energy_in_a_vacuum": -103.0, "the_continuum": 79.6, "zero_point_energy": 18.3, "thermal_enthalpy": -9.1, "minus_T_times_entropy": 77.1}, "the_same_rise_by_the_structures'_B3LYP-D4_kJ_per_mol": 67.3}, "rates": [{"celsius": 25, "barrier_by_ωB97M-V_kJ_per_mol": 63.0, "log10_of_the_rate_per_second_with_1_mol_per_L_of_etchant": {"ωB97M-V": 1.8, "PBE0-D3(BJ)": 1.6, "r²SCAN-D4": 3.1, "LC-ωPBE-D3(BJ)": 1.0, "ωB97M-V in C-PCM": 3.1}, "log10_of_the_dilute_rate_constant_from_the_separate_reactants_by_ωB97M-V_L_per_mol_s": 1.8}, {"celsius": 80, "barrier_by_ωB97M-V_kJ_per_mol": 76.5, "log10_of_the_rate_per_second_with_1_mol_per_L_of_etchant": {"ωB97M-V": 1.5, "PBE0-D3(BJ)": 1.4, "r²SCAN-D4": 2.6, "LC-ωPBE-D3(BJ)": 0.9, "ωB97M-V in C-PCM": 2.7}}], "net_reaction": {"about": "That bond's reaction with the neutral reagent, between separate molecules in the continuum with no explicit water, each at 1 mol/L but for water, which is pure. Against eight measured equilibria, ωB97M-V's net reactions are 28 kJ/mol (109%) too favourable for the four in which HF replaces a borate's OH, and 6 (47%) off on average for the rest. Against the NBS tables (Wagman et al., J. Phys. Chem. Ref. Data 11, Suppl. 2, 1982), ωB97M-V in SMD hydrates a lone HF 14 kJ/mol (43%) too weakly, and a water 4 kJ/mol (16%) too strongly, which by itself makes the side with HF too high.", "smiles": "F + O[Si](O)(O)[SbH2] >> O[Si](O)(O)F + [SbH3]", "free_energy_at_25_C_kJ_per_mol": {"ωB97M-V": -131.2, "PBE0-D3(BJ)": -114.1, "r²SCAN-D4": -130.7, "LC-ωPBE-D3(BJ)": -121.8, "CCSD(T)": -128.7, "ωB97M-V in C-PCM": -133.1}, "energy_without_thermal_terms_by_ωB97M-V_kJ_per_mol": -120.9}, "other_saddles_or_held_points": {"about": "These are the structures' own B3LYP-D4 energies, with no thermal terms, above the reactants' complex. None is on the paths above.", "list": [{"between": ["intermediate 1", "an adduct"], "is_a_saddle": true, "energy_kJ_per_mol": 41.4, "changing_bonds_ang": ["O–H 1.25", "F–H 1.28", "O–H 1.17", "O–H 1.10"]}, {"between": ["the reactants' complex", "an adduct"], "is_a_saddle": true, "energy_kJ_per_mol": 70.6, "changing_bonds_ang": ["Si–F 2.39", "O–H 1.38", "F–H 1.02"]}]}, "starts_in_the_search": 8767, "series": ["Si(OH)₃ bound to a dopant, in which what changes is the group that leaves", "Si(OH)₃–SbH₂ with each etchant"], "structures_ang": {"the separate cluster": ["O 0.815 0.222 -1.832", "Si -0.165 0.022 -0.521", "O -1.579 0.790 -0.883", "O -0.522 -1.587 -0.462", "Sb 0.919 0.973 1.632", "H 1.217 1.092 -1.980", "H -2.272 0.823 -0.206", "H 0.156 -2.198 -0.134", "H 1.815 -0.481 1.826", "H -0.384 0.344 2.561"], "the reactants' complex": ["O -0.491 -0.920 -1.951", "Si 0.241 0.099 -0.899", "O 0.893 -0.702 0.395", "O 1.495 0.722 -1.752", "Sb -1.304 1.968 0.029", "F -2.723 -2.500 1.187", "F -0.716 -1.846 2.061", "O 3.093 2.366 -0.316", "O 2.843 0.650 1.803", "O -2.975 -1.734 -1.349", "H -1.417 -1.224 -1.739", "H 0.269 -1.143 1.040", "H 2.090 1.361 -1.276", "H -2.182 2.059 -1.447", "H -2.395 0.799 0.657", "H -1.745 -2.180 1.616", "H 3.080 1.831 0.518", "H 2.636 3.192 -0.093", "H 3.615 0.073 1.915", "H 2.167 0.090 1.351", "H -3.547 -0.951 -1.350", "H -2.927 -2.011 -0.401"], "saddle 1": ["O -0.367 1.486 -0.807", "Si -1.257 0.983 0.528", "O -2.697 0.582 -0.230", "O -1.826 2.219 1.476", "Sb -0.453 -1.204 1.659", "F 0.711 1.639 1.512", "F -2.076 -1.642 -1.907", "O 2.793 0.497 0.496", "O 0.028 -0.635 -2.464", "O 2.085 -1.649 -1.043", "H 0.499 1.826 -0.526", "H -2.652 -0.208 -0.800", "H -1.099 2.596 1.999", "H -2.040 -1.873 1.756", "H -0.618 -0.524 3.228", "H -1.146 -1.256 -2.167", "H 3.376 0.226 1.220", "H 2.004 0.930 0.937", "H 0.788 -1.076 -1.989", "H -0.067 0.229 -1.988", "H 2.344 -0.877 -0.472", "H 1.672 -2.269 -0.421"], "intermediate 1": ["O 0.784 -1.007 0.221", "Si 0.942 0.457 -0.634", "O -0.020 -0.132 -1.973", "O -0.220 1.644 -0.371", "Sb 3.056 0.966 -2.087", "F -2.059 0.230 2.610", "F 1.884 1.111 0.762", "O -2.636 -0.561 -1.489", "O 0.486 1.276 3.165", "O -1.796 -1.439 0.922", "H 1.302 -1.027 1.040", "H 0.382 -0.881 -2.436", "H -0.008 2.236 0.364", "H 2.862 -0.409 -3.105", "H 4.128 0.104 -1.056", "H -1.685 -0.406 -1.748", "H -2.953 -1.256 -2.085", "H -1.968 -0.496 1.861", "H -0.395 0.916 2.940", "H 0.998 1.222 2.334", "H -0.833 -1.385 0.684", "H -2.252 -1.163 0.081"], "saddle 2": ["O -0.397 -0.094 1.655", "Si -0.241 1.152 0.560", "O 0.944 1.052 -0.598", "O -1.034 2.578 0.826", "Sb 2.001 2.247 2.461", "F 0.056 -2.167 -3.358", "F -1.419 0.557 -0.459", "O -0.276 -2.751 0.859", "O -1.413 -2.023 -1.464", "O 0.765 0.565 -3.358", "H 0.147 0.027 2.451", "H 1.821 1.343 -0.305", "H -0.587 3.162 1.459", "H 0.994 3.511 3.081", "H 1.529 1.210 3.764", "H -1.512 -1.076 -1.237", "H -0.317 -1.836 1.223", "H -0.853 -3.277 1.434", "H -1.001 -2.414 -0.644", "H -0.568 -2.121 -2.536", "H 0.552 -0.385 -3.420", "H 0.808 0.741 -2.394"], "intermediate 2": ["O -2.081 1.768 -0.311", "Si -1.122 0.922 -1.305", "O 0.331 1.590 -1.575", "O -1.009 -0.624 -0.796", "Sb 1.697 -2.743 -1.738", "F -1.894 0.952 -2.717", "F -0.816 2.561 1.863", "O 0.560 0.691 2.272", "O 2.095 0.358 0.054", "O -1.139 -1.331 1.876", "H -1.677 2.106 0.528", "H 1.084 1.252 -1.024", "H 1.182 0.577 1.505", "H 1.061 -2.368 -3.303", "H 0.375 -3.816 -1.440", "H -0.153 1.700 2.063", "H -0.060 -0.093 2.220", "H -2.017 -1.165 2.252", "H -0.213 -1.167 -1.069", "H -1.230 -1.139 0.914", "H 3.053 0.516 0.064", "H 1.974 -0.546 -0.334"], "saddle 3": ["O 2.011 -0.180 1.265", "Si 0.893 -1.309 1.530", "O 0.629 -2.334 0.308", "O -0.500 -0.620 2.064", "Sb -2.506 -0.479 -1.179", "F 1.915 0.915 -1.007", "F 1.439 -2.184 2.767", "O 1.130 -1.333 -2.091", "O -0.364 1.962 -0.766", "O -0.724 2.153 1.884", "H 2.012 0.299 0.372", "H 0.799 -2.013 -0.629", "H -1.342 -0.955 1.713", "H -1.782 -1.196 -2.576", "H -3.623 0.383 -2.177", "H -0.467 2.118 0.217", "H 1.459 -0.444 -1.787", "H 0.251 -1.154 -2.468", "H -1.167 1.039 -0.988", "H 0.566 1.564 -0.888", "H -0.632 1.192 2.069", "H 0.004 2.575 2.365"], "the products' complex": ["O 0.284 0.009 -1.337", "Si -0.030 1.430 -0.631", "O 0.029 1.358 0.991", "O -1.399 2.148 -1.130", "Sb 3.810 -0.562 -0.386", "F 1.112 2.452 -1.146", "F -0.209 -2.072 -0.020", "O -2.630 -1.449 0.688", "O -3.577 0.660 -0.727", "O 0.849 -0.950 2.064", "H 0.095 -0.853 -0.835", "H 0.403 0.543 1.430", "H -2.243 1.628 -1.004", "H 5.486 -0.225 -0.182", "H 3.377 0.843 0.503", "H -1.703 -1.710 0.423", "H 0.499 -1.492 1.302", "H -2.561 -1.190 1.619", "H 3.775 0.310 -1.866", "H -3.246 -0.132 -0.224", "H 1.812 -1.051 2.023", "H -3.933 0.303 -1.555"]}, "run_times": ["search by a learned potential (OrbMol-v2) plus a model of solvation, 3 runs (12 to 22 atoms): 138 to 1,343 s each on 16 vCPUs (AMD EPYC).", "convergence of saddles, with the descents to their ends, by B3LYP-D4 in C-PCM water, in PySCF, 5 runs (22 atoms): 469 to 1,011 s each on 8 vCPUs (AMD EPYC).", "relaxation of the lowest candidates by B3LYP-D4 in C-PCM water, in PySCF, 5 runs (22 atoms): 207 to 474 s each on 8 vCPUs (AMD EPYC).", "vibrations by B3LYP-D4 in C-PCM water, in PySCF, 8 runs (22 atoms): 395 to 650 s each on 16 vCPUs (AMD EPYC).", "def2-TZVPD single points in PySCF, in four functionals in SMD water, and in ωB97M-V also in C-PCM and a vacuum, 17 runs (2 to 22 atoms): 11 to 1,065 s each on 4 vCPUs (AMD EPYC, Intel Xeon).", "search by a learned potential (OrbMol-v2) plus a model of solvation, 4 runs (2 to 10 atoms): 11 to 142 s each on 4 vCPUs (AMD EPYC).", "relaxation of the lowest candidates by B3LYP-D4 in C-PCM water, in PySCF, 8 runs (2 to 12 atoms): 12 to 130 s each on 4 vCPUs (AMD EPYC, Intel Xeon).", "vibrations by B3LYP-D4 in C-PCM water, in PySCF, 7 runs (2 to 12 atoms): 7 to 189 s each on 4 vCPUs (AMD EPYC, Intel Xeon)."]}